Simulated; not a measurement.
{"formula": "Pd6PtSn12", "space_group": "R-3", "property": "Bader charges", "method": {"name": "r²SCAN, with Bader's analysis of the density", "program": "our DFT code", "known_error": "In our tests on over 100 crystals, our DFT code's and VASP's mean charges of an element differed by 0.01 e in the median, and by about 0.3 e at most, in perchlorates, where our DFT code's match a calculation with all the electrons."}, "notes": ["Sites are numbered by element in the order of the structure's list, and are given only where an element's atoms differ by 0.05 e or more.", "A Bader charge is not an oxidation state: in a salt it's usually smaller, and in an alloy it also counts how the atoms share the space.", "Our own script averages the atoms' charges, and gives any maximum of the density on a bond between two like atoms of a non-metal or metalloid to those atoms.", "Electrons between the atoms, as in an electride, count as an atom's unless the density has a maximum there.", "The values leave out spin–orbit coupling."], "values": {"mean_charges_e": {"Pd": -0.85, "Pt": -1.15, "Sn": 0.52}, "charges_of_unlike_sites_e": {"Sn1": 0.47, "Sn2": 0.57}, "mean_basin_volumes_Å3": {"Pd": 22.6, "Pt": 27.1, "Sn": 23.9}}, "structure": {"cell": {"a": 11.852, "c": 11.083}, "sites": [["Pd", "18f", 0.0507, 0.254, 0.6562], ["Pt", "3a", 0, 0, 0], ["Sn", "18f", 0.042, 0.2254, 0.4043], ["Sn", "18f", 0.045, 0.2229, 0.8969]], "relaxed_in": "r²SCAN", "starting_structure": "a calculated one from the Alexandria database"}, "ground_state": {"method": "r²SCAN", "program": "our DFT code", "energy_above_hull_meV_per_atom": 69, "magnetic_order": "none"}, "run_times": {"this_property": ["Our DFT code, r²SCAN single point with Bader charges (19 atoms, 250 k-points): 67 s on 16 vCPUs (Intel Xeon)."]}}